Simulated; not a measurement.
{"formula": "Ag3Zn4", "space_group": "I4/mmm", "property": "plasma frequency and Fermi velocity", "method": {"name": "r²SCAN", "program": "The DFT code and BoltzTraP2 26.3.1", "known_error": "In our tests on 28 metals, its plasma frequencies missed the measured ones by 13% in the median and were mostly too high, most of all in the magnets Fe and FeSn, at 1.7 and 2.6 times the measured."}, "notes": ["BoltzTraP2 interpolated the bands from 1235 irreducible k-points. The sums over the Fermi surface are at 300 K, without spin–orbit coupling. The plasma frequency is Drude's, unscreened. All electrons are taken to have one mean free path λ, which isn't calculated. Correlations that make electrons heavier are left out."], "caution": "The crystal's structure or ground state is in some doubt; see the notes after the results.", "structure": {"cell": {"a": 2.912, "c": 25.39}, "sites": [["Ag", "2a", 0, 0, 0], ["Ag", "4e", 0, 0, 0.2908], ["Zn", "4e", 0, 0, 0.1376], ["Zn", "4e", 0, 0, 0.4276]], "relaxed_in": "r²SCAN", "starting_structure": "a calculated one from the Alexandria database"}, "values": {"plasma_frequency_eV": 8.71, "rms_fermi_velocity_1e5_m_per_s": 13.6, "resistivity_times_mean_free_path_1e-16_ohm_m2": 9.21, "lowest_plasma_frequency_eV": 8.62, "highest_plasma_frequency_eV": 8.89, "resistivity_times_mean_free_path_along_best_axis_1e-16_ohm_m2": 9.14, "resistivity_times_mean_free_path_along_worst_axis_1e-16_ohm_m2": 9.37}, "ground_state": {"method": "r²SCAN", "program": "dft", "energy_above_hull_meV_per_atom": 29, "magnetic_order": "none"}, "notes_on_the_results": {"notes": ["The plasma frequency is 8.62 eV in the ab plane and 8.89 along c, with a root mean square of 8.71. On their own k-mesh, these sums have 0.24 states per eV and atom at the Fermi level.", "The resistivity times λ is 9.14 × 10⁻¹⁶ Ω m² in the ab plane and 9.37 along c, with a harmonic mean of 9.21.", "The remaining notes are on the crystal's structure and ground state.", "Another structure of this formula, one from OQMD in space group P6_3/m, lies 11 meV per atom below the crystal."]}, "run_times": {"this_property": ["r²SCAN single point with band energies, 2 runs (7 atoms, 400 k-points): 18 s (bands at 84 k-points) and 29 s (bands at 198 k-points) on 4 vCPUs (Intel Xeon).", "r²SCAN single point with band energies, 6 runs (7 atoms, 400 k-points): from 6 s to 13 s (both of those: bands at 320 k-points) on 16 vCPUs, summing to 59 s.", "BoltzTraP2, band interpolation and Boltzmann transport, 4 runs (7 atoms, 5 bands): from 14 s (84 irreducible k-points) to 24 s (1,235 irreducible k-points) on 4 vCPUs (AMD EPYC), summing to 69 s.", "Together these used 23 vCPU-minutes."]}}